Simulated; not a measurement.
{"formula": "Ag2BeGeS4", "space_group": "I-4", "property": "electronic permittivity and Born charges", "method": {"name": "HSE06 perturbation theory, with the ions held, on the structure from r²SCAN", "program": "dft", "known_error": "In our tests of HSE06 on 19 crystals without moments, the electronic permittivity was typically 2% from the measured one, and at worst 35% too low."}, "notes": ["The indices and the reflectance, at normal incidence, hold well below the gap and above the vibrations, and the polarisability is by Clausius and Mossotti's relation. A single permittivity is a mean over directions, and the single index and the reflectance follow from the mean electronic permittivity. The principal indices are listed lowest first, and the birefringence is their spread.", "Tensors have x along a and y in the plane of a and b, and a Born tensor is that of the atom at its site's listed position, with a row for each direction of the field. An element's sites are numbered in the structure's order.", "The structure's stability wasn't tested in HSE06.", "The remaining notes are on the crystal's structure and ground state.", "r²SCAN puts Cu's and Ag's filled d levels too high, so such a compound's gap is typically 0.6 to 1.1 eV too narrow, and can close."], "values": {"electronic_permittivity": 5.9, "refractive_index": 2.43, "principal_refractive_indices": [2.383, 2.452, 2.452], "birefringence": 0.069, "reflectance_below_the_gap": 0.174, "electronic_polarisability_Å3_per_formula_unit": 23.4, "electronic_permittivity_tensor": [[6.01, 0, 0], [0, 6.01, 0], [0, 0, 5.68]], "born_charges_e": [{"site": "Ag1", "mean": 1.04, "tensor": [[1.11, -0.02, 0], [0.02, 1.11, 0], [0, 0, 0.9]]}, {"site": "Ag2", "mean": 1.09, "tensor": [[1.23, 0.08, 0], [-0.08, 1.23, 0], [0, 0, 0.83]]}, {"site": "Be", "mean": 1.89, "tensor": [[1.88, -0.4, 0], [0.4, 1.88, 0], [0, 0, 1.92]]}, {"site": "Ge", "mean": 3.01, "tensor": [[2.98, -0.11, 0], [0.11, 2.98, 0], [0, 0, 3.07]]}, {"site": "S", "mean": -1.76, "tensor": [[-1.61, 0.17, 0], [-0.05, -1.98, -0.64], [-0.07, -0.53, -1.68]]}]}, "structure": {"cell": {"a": 5.668, "c": 9.839}, "sites": [["Ag", "2a", 0, 0, 0], ["Ag", "2c", 0, 0.5, 0.25], ["Be", "2b", 0, 0, 0.5], ["Ge", "2d", 0, 0.5, 0.75], ["S", "8g", 0.1941, 0.2425, 0.6193]], "relaxed_in": "r²SCAN", "starting_structure": "a calculated one, made by putting other elements into a structure from the Materials Project or the Crystallography Open Database and relaxing it with the learned potential PET-OMat"}, "ground_state": {"method": "r²SCAN", "program": "dft", "energy_above_hull_meV_per_atom": 0, "magnetic_order": "none"}, "run_times": {"this_property": ["HSE06 single point (8 atoms, 3×3×3 k-mesh): 8 s on 16 vCPUs (AMD EPYC).", "HSE06 DFPT permittivity and Born charges with their ground state, 2 runs (8 atoms): 1.8 min (3×3×3 k-mesh) and 9.2 min (5×5×5 k-mesh) on 16 vCPUs (AMD EPYC).", "Together these used 3.0 vCPU-hours."]}}